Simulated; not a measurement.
{"material": "amorphous SiO₂/largely crystalline HfO₂ with an oxide layer of 75% Ge and 25% In", "family": "dipole layers between amorphous silica and largely crystalline hafnia", "design": {"dopant": "In", "codopant": "Ge", "share": 75}, "added_cations_1e14_per_cm2": {"Ge": 5.44, "In": 1.81}, "method": "Learned potentials made this structure. NEP89 quenched the two films, and PET-MAD relaxed them, and then, with every mass set to 25 u, melted the middle of the stack at 5000 K, held it at 3200 K for 4.5 ps, cooled it to 1400 K in 9 ps and then to 100 K, and relaxed it. r²SCAN at 500 eV (PAW, Γ point, dipole correction) then relaxed it for up to 12 steps, towards 0.12 eV/Å. Atoms tagged 0 stayed where the potentials put them, and those tagged 2 moved as one body. The undoped stacks' and crystalline oxides' values were calculated beforehand in the DFT code, with the same PAW files. A threshold shift is the vacuum step of a blank, which is the same stack with a layer of HfO₂, less this stack's.", "check_against_measurements": "This method missed its check: for six elements, differences between mean shifts were 0.32 V off, where 0.25 was allowed and predicting no change gives 0.44. That supports a large change's direction, and not its size. The other quantities are unchecked. No measured shift was compared for Ge. No measured shift was compared for In.", "limits": "There is no silicon channel, gate metal or fixed charge, and the layer was put at the interface by hand. The potentials have no explicit long-range electrostatics. PET-MAD's energies favour large dipoles more than r²SCAN's do, so it probably exaggerates differences between layers. The slab's free faces can set its gap. The melt's height is fixed by an assumed volume for each oxide, which the added thickness mostly repeats.", "note": "This is one small glass. Its step scatters from glass to glass by 0.6 to 1.2 V, depending on the layer, so only the mean of many is a prediction. A state's shares are as the DFT code divides it among the atoms, and another division would give other shares.", "zero_of_the_shifts": "The blank only adds HfO₂ to HfO₂, which should shift nothing, yet its vacuum step lies 0.26 ± 0.05 V from that of the stack with no layer, for an unknown cause. So the zero of these shifts is unsure by about that much, and those from the blank were mostly more negative than the measured ones. This layer's mean shift is negative from the blank and positive from the stack with no layer, so the calculation doesn't show which way it moves a threshold.", "threshold_shift_of_all_cells_V": {"mean": -0.107, "standard_error": 0.071, "cells": 124, "mean_from_the_stack_with_no_layer": 0.168}, "r2SCAN": {"vacuum_step_hafnia_less_silica_eV": -0.897, "slab_gap_eV": 3.548, "highest_filled_state_shares": {"O": 0.96, "Si": 0.0, "Hf": 0.04, "Ge": 0.0, "In": 0.0}, "lowest_empty_state_shares": {"O": 0.53, "Si": 0.04, "Hf": 0.1, "Ge": 0.05, "In": 0.27}, "threshold_shift_V": -0.071, "largest_force_left_eV_per_angstrom": 0.1, "dopants": {"Ge": {"effective_coordination_number": 4.05, "oxygen_bond_angstrom": 1.754, "share_of_its_oxygens_on_Si": 0.32, "share_of_its_oxygens_on_Hf": 0.68}, "In": {"effective_coordination_number": 5.31, "oxygen_bond_angstrom": 2.166, "share_of_its_oxygens_on_Si": 0.5, "share_of_its_oxygens_on_Hf": 0.67}}, "Si_O_Si_bridges": 40, "oxygens_on_one_Si": 16, "O_O_bonds": 0}, "structure_from_the_learned_potentials": {"cell_angstrom": [10.5, 10.5, 29.0], "elements": "O O O Si O O Si O O Si Si Si O O Si Si O Si O Si O Si Si Si O O Si O Si O O O Si Si O O Si O O Si O O Si O O O O O O O O O O Si O Si Si O O Si O O O O O O O O Si O O O O Hf Hf O O O O O O O O Hf Hf O O Hf O O O Hf O O O O Hf Hf O O O O Hf O Hf O O O Hf O Hf Hf O O O O O Hf Hf Hf O O O Hf Hf O O Hf O Hf O O O Hf O Hf O O O O Hf O Hf O O Ge Ge Ge O O O In O O O O O O O O Ge In Ge Ge O O O", "tags": "01101111001111000100001000001101110101111011110100001100111001111000101021211221222121121211111111222211122221221211122112212211122222112112221111111111111111111111111", "positions_angstrom": [[9.99, 1.163, 5.314], [7.109, 5.629, 12.306], [5.346, 6.446, 14.191], [6.334, 0.602, 7.104], [10.005, 8.344, 9.317], [5.92, 0.369, 13.705], [9.161, 2.49, 13.342], [1.197, 10.144, 9.9], [8.33, 4.993, 7.807], [7.31, 4.896, 9.071], [1.105, 2.922, 8.773], [4.699, 8.769, 9.84], [8.451, 10.354, 10.763], [0.189, 3.602, 9.911], [10.016, 8.405, 7.695], [2.273, 7.023, 6.924], [2.165, 5.665, 6.026], [7.963, 6.46, 11.23], [5.89, 4.426, 8.391], [10.462, 2.546, 6.104], [2.137, 4.033, 8.096], [7.879, 7.685, 5.881], [2.867, 4.993, 12.32], [8.198, 4.75, 6.19], [9.816, 9.944, 7.194], [5.176, 10.099, 6.552], [4.969, 8.501, 6.774], [7.59, 0.715, 6.086], [6.198, 1.451, 12.548], [7.138, 6.313, 9.826], [8.616, 7.689, 7.319], [4.482, 5.016, 12.292], [9.467, 4.159, 10.801], [0.517, 8.817, 10.475], [2.608, 6.528, 8.449], [8.022, 3.816, 10.081], [9.007, 10.452, 5.869], [2.865, 8.159, 18.085], [2.507, 5.295, 10.769], [6.966, 10.449, 10.11], [2.516, 0.753, 11.917], [3.49, 7.952, 6.33], [5.819, 5.264, 13.166], [9.429, 5.785, 10.948], [6.238, 1.124, 10.937], [8.34, 9.836, 13.817], [8.546, 9.016, 5.117], [9.591, 3.645, 12.311], [6.987, 0.029, 8.469], [0.841, 7.789, 6.974], [8.214, 6.169, 5.347], [1.482, 3.083, 5.743], [4.007, 7.508, 10.56], [9.96, 8.951, 15.912], [6.249, 7.796, 6.036], [5.566, 3.624, 6.992], [2.679, 6.71, 10.052], [2.802, 1.447, 14.512], [2.196, 1.893, 9.458], [2.477, 4.132, 6.511], [10.492, 2.224, 7.686], [7.666, 2.058, 12.888], [6.108, 9.125, 10.512], [3.78, 10.144, 9.83], [2.29, 3.496, 12.592], [5.664, 2.043, 7.304], [4.088, 3.887, 6.363], [4.992, 8.235, 8.363], [2.483, 0.522, 10.257], [6.736, 4.058, 5.943], [1.52, 7.619, 10.696], [9.41, 3.754, 5.76], [3.534, 0.275, 21.869], [6.398, 1.83, 18.386], [2.121, 5.532, 22.354], [0.131, 7.756, 19.448], [2.323, 8.909, 20.285], [8.742, 2.033, 23.833], [8.744, 9.029, 23.834], [10.421, 4.475, 18.746], [1.006, 0.282, 22.068], [6.257, 3.783, 22.069], [0.684, 9.033, 23.88], [6.522, 5.681, 18.38], [10.038, 0.281, 23.461], [0.884, 5.539, 16.229], [2.717, 3.867, 17.892], [2.122, 9.032, 22.354], [6.54, 10.384, 18.039], [8.743, 5.533, 23.836], [5.24, 2.486, 16.742], [8.822, 3.505, 19.585], [10.273, 1.342, 13.267], [7.377, 2.182, 20.153], [4.642, 2.04, 19.318], [8.017, 6.906, 18.029], [3.706, 7.284, 19.786], [6.977, 10.132, 15.305], [8.786, 7.276, 21.876], [3.492, 9.03, 23.827], [8.786, 0.277, 21.878], [0.684, 2.033, 23.881], [1.487, 6.938, 14.964], [5.774, 5.277, 16.584], [3.522, 9.116, 16.311], [6.258, 0.284, 22.068], [3.533, 3.779, 21.87], [1.005, 3.782, 22.066], [4.786, 7.282, 23.455], [7.846, 5.41, 20.135], [7.374, 9.033, 22.361], [2.12, 2.033, 22.353], [4.677, 9.448, 19.916], [5.932, 2.032, 23.882], [1.277, 0.029, 18.697], [0.998, 2.728, 16.517], [2.294, 2.127, 20.246], [4.785, 0.281, 23.454], [10.038, 3.781, 23.46], [9.718, 1.708, 16.422], [7.547, 8.798, 20.141], [1.007, 7.281, 22.067], [6.259, 7.283, 22.07], [3.496, 3.824, 19.798], [4.786, 3.782, 23.454], [5.932, 5.532, 23.883], [7.382, 3.764, 18.009], [3.284, 2.431, 16.323], [0.03, 9.231, 12.012], [7.372, 2.033, 22.36], [3.491, 2.03, 23.824], [3.493, 5.533, 23.825], [0.686, 5.531, 23.88], [10.038, 7.281, 23.46], [4.917, 5.279, 19.574], [8.831, 7.251, 19.749], [3.535, 7.278, 21.869], [6.193, 3.998, 14.055], [3.391, 0.466, 17.247], [8.783, 3.78, 21.878], [7.373, 5.533, 22.362], [5.932, 9.034, 23.882], [3.1, 0.4, 19.572], [0.596, 8.362, 16.941], [2.475, 5.63, 20.178], [3.22, 2.089, 12.923], [4.457, 5.664, 15.488], [6.161, 9.092, 19.098], [2.336, 9.007, 14.681], [2.15, 6.027, 13.355], [4.852, 2.381, 12.522], [1.148, 10.445, 13.76], [8.44, 9.12, 16.344], [9.058, 3.036, 14.928], [3.346, 6.949, 15.925], [0.019, 0.017, 15.677], [3.565, 4.166, 15.281], [10.318, 8.029, 14.617], [7.582, 1.396, 16.222], [5.365, 9.129, 15.858], [1.214, 8.802, 18.619], [6.938, 3.432, 15.77], [1.022, 4.299, 17.412], [8.766, 9.434, 12.234], [9.327, 2.021, 18.291], [5.494, 7.515, 18.611], [8.134, 7.896, 11.84]]}, "structure_after_r2SCAN": {"cell_angstrom": [10.5, 10.5, 29.0], "elements": "O O O Si O O Si O O Si Si Si O O Si Si O Si O Si O Si Si Si O O Si O Si O O O Si Si O O Si O O Si O O Si O O O O O O O O O O Si O Si Si O O Si O O O O O O O O Si O O O O Hf Hf O O O O O O O O Hf Hf O O Hf O O O Hf O O O O Hf Hf O O O O Hf O Hf O O O Hf O Hf Hf O O O O O Hf Hf Hf O O O Hf Hf O O Hf O Hf O O O Hf O Hf O O O O Hf O Hf O O Ge Ge Ge O O O In O O O O O O O O Ge In Ge Ge O O O", "tags": "01101111001111000100001000001101110101111011110100001100111001111000101021211221222121121211111111222211122221221211122112212211122222112112221111111111111111111111111", "positions_angstrom": [[9.99, 1.163, 5.314], [7.092, 5.509, 12.276], [5.276, 6.221, 14.132], [6.334, 0.602, 7.104], [9.99, 8.275, 9.312], [5.937, 0.184, 13.67], [9.153, 2.37, 13.336], [1.193, 10.051, 9.821], [8.33, 4.993, 7.807], [7.31, 4.896, 9.071], [1.107, 2.912, 8.768], [4.692, 8.735, 9.844], [8.446, 10.267, 10.753], [0.196, 3.587, 9.91], [10.016, 8.405, 7.695], [2.273, 7.023, 6.924], [2.165, 5.665, 6.026], [7.957, 6.389, 11.26], [5.89, 4.426, 8.391], [10.462, 2.546, 6.104], [2.137, 4.033, 8.096], [7.879, 7.685, 5.881], [2.88, 4.83, 12.218], [8.198, 4.75, 6.19], [9.816, 9.944, 7.194], [5.176, 10.099, 6.552], [4.969, 8.501, 6.774], [7.59, 0.715, 6.086], [6.192, 1.315, 12.551], [7.163, 6.306, 9.835], [8.616, 7.689, 7.319], [4.495, 4.819, 12.177], [9.46, 4.103, 10.807], [0.515, 8.749, 10.452], [2.608, 6.528, 8.449], [8.021, 3.797, 10.064], [9.007, 10.452, 5.869], [2.845, 7.855, 17.97], [2.517, 5.221, 10.692], [6.964, 10.401, 10.099], [2.46, 0.629, 11.857], [3.49, 7.952, 6.33], [5.799, 5.08, 13.097], [9.431, 5.724, 11.01], [6.245, 1.077, 10.922], [8.378, 9.745, 13.824], [8.546, 9.016, 5.117], [9.579, 3.518, 12.292], [6.987, 0.029, 8.469], [0.841, 7.789, 6.974], [8.214, 6.169, 5.347], [1.482, 3.083, 5.743], [4.007, 7.47, 10.563], [9.944, 8.685, 15.805], [6.249, 7.796, 6.036], [5.566, 3.624, 6.992], [2.684, 6.669, 10.05], [2.742, 1.236, 14.428], [2.171, 1.84, 9.424], [2.477, 4.132, 6.511], [10.492, 2.224, 7.686], [7.677, 1.895, 12.87], [6.103, 9.084, 10.512], [3.778, 10.108, 9.799], [2.273, 3.339, 12.45], [5.664, 2.043, 7.304], [4.088, 3.887, 6.363], [4.992, 8.235, 8.363], [2.455, 0.456, 10.201], [6.736, 4.058, 5.943], [1.516, 7.557, 10.711], [9.41, 3.754, 5.76], [3.5, -0.05, 21.73], [6.386, 1.529, 18.241], [2.088, 5.207, 22.214], [0.09, 7.46, 19.3], [2.295, 8.582, 20.151], [8.708, 1.708, 23.694], [8.71, 8.704, 23.695], [10.37, 4.212, 18.62], [0.972, -0.043, 21.929], [6.224, 3.458, 21.93], [0.65, 8.708, 23.741], [6.484, 5.372, 18.274], [10.004, -0.044, 23.322], [0.824, 5.254, 16.097], [2.68, 3.609, 17.772], [2.088, 8.707, 22.215], [6.504, 10.07, 17.857], [8.709, 5.208, 23.697], [5.215, 2.207, 16.604], [8.8, 3.198, 19.469], [10.292, 1.248, 13.365], [7.355, 1.86, 20.009], [4.621, 1.747, 19.157], [7.973, 6.602, 17.904], [3.67, 6.957, 19.659], [6.948, 9.882, 15.288], [8.752, 6.951, 21.737], [3.458, 8.705, 23.688], [8.752, -0.048, 21.738], [0.65, 1.708, 23.742], [1.428, 6.689, 14.875], [5.695, 4.984, 16.496], [3.493, 8.827, 16.198], [6.224, -0.041, 21.929], [3.499, 3.454, 21.731], [0.971, 3.457, 21.926], [4.752, 6.957, 23.316], [7.806, 5.096, 20.007], [7.34, 8.708, 22.222], [2.086, 1.708, 22.214], [4.656, 9.162, 19.759], [5.898, 1.707, 23.743], [1.249, -0.278, 18.577], [0.963, 2.466, 16.402], [2.275, 1.817, 20.105], [4.751, -0.044, 23.315], [10.004, 3.456, 23.32], [9.701, 1.448, 16.299], [7.503, 8.479, 19.989], [0.973, 6.956, 21.928], [6.225, 6.958, 21.931], [3.48, 3.506, 19.673], [4.752, 3.457, 23.315], [5.898, 5.206, 23.743], [7.354, 3.466, 17.897], [3.259, 2.163, 16.238], [0.014, 9.175, 11.976], [7.338, 1.708, 22.221], [3.457, 1.705, 23.685], [3.459, 5.208, 23.686], [0.652, 5.206, 23.741], [10.004, 6.956, 23.32], [4.897, 4.97, 19.48], [8.802, 6.936, 19.613], [3.501, 6.953, 21.73], [6.195, 3.801, 13.952], [3.366, 0.181, 17.134], [8.749, 3.455, 21.738], [7.339, 5.208, 22.223], [5.898, 8.709, 23.742], [3.072, 0.092, 19.429], [0.589, 8.055, 16.805], [2.443, 5.309, 20.041], [3.172, 1.941, 12.874], [4.388, 5.383, 15.391], [6.128, 8.778, 18.932], [2.308, 8.76, 14.579], [2.171, 5.832, 13.275], [4.816, 2.193, 12.54], [1.143, 10.253, 13.708], [8.434, 8.865, 16.274], [9.0, 2.908, 14.917], [3.277, 6.661, 15.849], [0.032, -0.261, 15.615], [3.519, 3.879, 15.146], [10.265, 7.774, 14.498], [7.561, 1.153, 16.151], [5.326, 8.833, 15.729], [1.2, 8.494, 18.496], [6.907, 3.19, 15.674], [0.981, 4.032, 17.293], [8.746, 9.351, 12.226], [9.33, 1.737, 18.165], [5.453, 7.199, 18.478], [8.087, 7.811, 11.91]]}, "run_times": ["melt and quench of 2 cells with the learned potential PET-MAD, 64 runs (167 atoms): 2,345 to 8,513 s each on 4 vCPUs (AMD EPYC, Intel Xeon).", "r²SCAN relaxation, 126 runs (167 atoms): 116 to 744 s each on 16 vCPUs (AMD EPYC, Intel Xeon).", "HSE06 single point, 4 runs (167 atoms): 436 to 985 s each on 16 vCPUs (AMD EPYC, Intel Xeon).", "r²SCAN relaxation (167 atoms): 988 s on 16 vCPUs (Intel Xeon)."]}